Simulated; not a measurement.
{"formula": "MnRu3Ir12", "space_group": "P4/mmm", "property": "relaxed structure and formation energy", "method": {"name": "r²SCAN", "program": "dft", "known_error": "On magnetic metals in our tests, it missed measured formation enthalpies by 0.08 eV per atom and volumes by 2% on average. Its competing phases and elements may have used any of our builds. Put on one zero, their energies agreed within 0.13 meV per atom in nine of ten, but about one magnetic run in fifty ended in another state."}, "notes": ["A learned potential took the relaxation's first steps, and DFT finished it. No distortion of lower symmetry was looked for, except any that an order of spins or orbitals brings, so the crystal may be unstable against one.", "The values with spin–orbit coupling rest on a further run, with no atom moved and the spins started along c. All the others leave it out.", "The hull is built from a list of measured and predicted phases of these elements, in the same method. Most of those were relaxed by a learned potential and then loosely by DFT, which in a few left the potential's cell as it was.", "In our tests the cohesive energies of 22 transition metals missed by 0.4 eV per atom on average, and a compound carries its elements' errors in proportion.", "The states at the Fermi level are averaged over about 0.1 eV.", "A label such as Ru1 counts that element's sites, in the structure's order.", "The formation energy is relative to antiferromagnetic δ-Mn (lower in r²SCAN than its usual form), hcp Ru and fcc Ir.", "Our list of phases has no other structure of this formula, so none was compared.", "r²SCAN can give a metal moments that are too large, or that the real one lacks, and can choose the wrong order."], "caution": "Some of these results are doubtful; see the notes after them.", "structure": {"cell": {"a": 3.824, "c": 15.337}, "sites": [["Mn", "1a", 0, 0, 0], ["Ru", "1b", 0, 0, 0.5], ["Ru", "2g", 0, 0, 0.2487], ["Ir", "1c", 0.5, 0.5, 0], ["Ir", "1d", 0.5, 0.5, 0.5], ["Ir", "2h", 0.5, 0.5, 0.2505], ["Ir", "4i", 0, 0.5, 0.1265], ["Ir", "4i", 0, 0.5, 0.3751]], "relaxed_in": "r²SCAN", "before_relaxation": {"source": "a calculated one from the Alexandria database", "space_group": "P4/mmm", "cell": {"a": 3.851, "c": 15.419}, "sites": [["Mn", "1a", 0, 0, 0], ["Ru", "1b", 0, 0, 0.5], ["Ru", "2g", 0, 0, 0.2483], ["Ir", "1c", 0.5, 0.5, 0], ["Ir", "1d", 0.5, 0.5, 0.5], ["Ir", "2h", 0.5, 0.5, 0.2499], ["Ir", "4i", 0, 0.5, 0.1247], ["Ir", "4i", 0, 0.5, 0.3747]]}}, "values": {"formation_energy_eV_per_atom": -0.091, "energy_above_hull_meV_per_atom": 4, "cohesive_energy_eV_per_atom": 6.82, "band_gap_eV": 0.0, "states_at_fermi_level_per_eV_per_atom": 0.86, "unenhanced_sommerfeld_coefficient_mJ_per_K2_per_mol_of_atoms": 2.03, "density_g_per_cm3": 19.73, "volume_Å3_per_atom": 14.01, "magnetic_order": "ferromagnetic", "kind_of_order_is_decided_in_this_method": false, "net_moment_μB_per_formula_unit": 2.79, "formation_energy_with_spin_orbit_eV_per_atom": -0.097, "band_gap_with_spin_orbit_eV": 0.0, "states_at_fermi_level_with_spin_orbit_per_eV_per_atom": 0.85, "dimensions_of_bonding": 3, "is_polar": false, "nearest_neighbours_Å": {"Ru–Ir": 2.68, "Mn–Ir": 2.7}, "neighbours": {"Mn": "12 Ir (4 at 2.70 and 8 at 2.72 Å) [cuboctahedron]", "Ru1 and Ru2": "12 Ir at 2.68 to 2.72 Å [cuboctahedron]", "Ir1": "4 Mn at 2.70 Å and 8 Ir at 2.72 Å [cuboctahedron]", "Ir2, Ir3 and Ir5": "4 Ru at 2.70 to 2.72 Å and 8 Ir at 2.70 to 2.71 Å [cuboctahedron]", "Ir4": "2 Ru at 2.68 Å, 8 Ir (6 at 2.70 and 2 at 2.72 Å) and 2 Mn at 2.72 Å [cuboctahedron]"}, "shortest_distances_of_other_pairs_Å": {"Mn–Ru": 3.81, "Mn–Mn": 3.82, "Ru–Ru": 3.82}, "lowest_mixture_of_other_formulas": [{"formula": "MnIr7", "space_group": "Fm-3m", "share_of_atoms": 0.5, "formation_energy_eV_per_atom": -0.144, "structure_is_from": "Alexandria"}, {"formula": "RuIr", "space_group": "Pmma", "share_of_atoms": 0.312, "formation_energy_eV_per_atom": -0.052, "structure_is_from": "our own calculations"}, {"formula": "RuIr5", "space_group": "Cmmm", "share_of_atoms": 0.188, "formation_energy_eV_per_atom": -0.038, "structure_is_from": "Alexandria"}], "energy_above_that_mixture_meV_per_atom": 4}, "notes_on_the_results": {"notes": ["The magnetic order is undecided, since the lowest states are too close to rank with confidence."]}, "run_times": {"relaxation_and_ground_state": ["The learned potential PET-OMat, first guess at the structure, which DFT may not use (16 atoms): 8 s on 4 vCPUs (AMD EPYC).", "r²SCAN single point, 3 runs (16 atoms, spin-polarised): from 23 s (36 k-points) to 45 s (200 k-points, light settings) on 4 vCPUs (Intel Xeon), summing to 1.7 min.", "r²SCAN single point, 11 runs (spin-polarised): from 11 s (16 atoms, 243 k-points, light settings) to 2.9 min (32 atoms, 576 k-points) on 16 vCPUs (Intel Xeon), summing to 12 min.", "r²SCAN relaxation (16 atoms, 196 k-points, spin-polarised, 6 steps): 33 s on 16 vCPUs (Intel Xeon).", "r²SCAN single point with band energies (16 atoms, 1,152 k-points, bands at 111 k-points, spin-polarised): 62 s on 16 vCPUs (Intel Xeon).", "r²SCAN single point with density of states (16 atoms, 98 k-points, 784-point k-mesh for the density of states, spin-polarised): 32 s on 16 vCPUs (Intel Xeon).", "r²SCAN+SOC single point with density of states (16 atoms, 98 k-points, 784-point k-mesh for the density of states): 52 s on 16 vCPUs (Intel Xeon).", "Together these used 4.1 vCPU-hours."]}}